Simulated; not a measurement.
{"formula": "BaAl2Se4", "space_group": "Cccm", "property": "surface energy and band edges", "of": {"face": "(0 1 0)", "termination": "half a plane of Ba, with Se at 1.01 Å beneath it as cut"}, "method": {"name": "r²SCAN+rVV10 on a slab, with HSE06 for the band edges that are marked so", "program": "dft", "known_error": "In our tests on ten faces, ionisation energies were on average 0.4 eV off in HSE06 and 0.8 in r²SCAN, and up to 1.1 and 1.7 too low (MgO), and seven faces' affinities 0.3 and 0.4 eV off on average, and up to 0.9 and 1.2; the surface energy is untested."}, "notes": ["The cut leaves half of one plane on each side, and a face that ends in a whole plane can have very different values.", "The cut breaks 11.3 Ba–Se (3.37 to 3.39 Å) bonds per nm², for the two new faces together.", "The slab is bare and stoichiometric. A learned potential (PET-OMat) chose its cut and starting positions, from which r²SCAN+rVV10 relaxed it, with its middle held. A reconstruction may have been missed.", "The remaining notes are on the crystal's structure and ground state.", "The gap in r²SCAN+rVV10 is typically 20 to 30% too narrow, by our tests."], "structure": {"cell": {"a": 6.192, "b": 11.353, "c": 11.385}, "sites": [["Ba", "4a", 0, 0, 0.25], ["Al", "8l", 0.0007, 0.2568, 0], ["Se", "8k", 0.25, 0.25, 0.1612], ["Se", "8l", 0.2404, 0.911, 0]], "relaxed_in": "r²SCAN+rVV10", "starting_structure": "a calculated one from the Materials Project", "slab": {"atoms": 84, "thickness_A": 17.0, "surface_cell": {"a": 11.39, "b": 12.38, "gamma": 90.0}}}, "values": {"surface_energy_J_per_m2": 0.51, "ionisation_energy_eV": 4.37, "electron_affinity_eV": 0.88, "ionisation_energy_hse06_eV": 4.67, "electron_affinity_hse06_eV": 0.64, "gap_at_face_eV": 3.48, "tensile_surface_stress_averaged_over_directions_N_per_m": 0.0, "outer_atoms_move_out_from_slab_middle_A": {"Ba": -0.51}}, "ground_state": {"method": "r²SCAN+rVV10", "program": "dft", "energy_above_hull_meV_per_atom": 0, "magnetic_order": "none"}, "run_times": {"this_property": ["The learned potential PET-OMat, first guess at the structure, which DFT may not use (14 atoms): 9 s on 4 vCPUs (Intel Xeon).", "The learned potential PET-OMat, screening and relaxations of candidate slabs, 3 runs (at most 128 atoms): from 22 s (1 face) to 6.6 min (12 faces) on 16 vCPUs, summing to 7.7 min.", "r²SCAN+rVV10 relaxation in a fixed cell, 6 runs (cell with vacuum): from 24 s (28 atoms, 6 k-points, 5 steps) to 48 s (56 atoms, 6 k-points, 5 steps) on 16 vCPUs, summing to 3.5 min.", "r²SCAN+rVV10 single point, 4 runs: from 10 s (14 atoms, 48 k-points) to 2.6 min (42 atoms, 8 k-points, cell with vacuum) on 4 vCPUs, summing to 3.7 min.", "r²SCAN+rVV10 single point, 8 runs: from 9 s (28 atoms, 24 k-points) to 96 s (70 atoms, 8 k-points, cell with vacuum) on 16 vCPUs (Intel Xeon), summing to 5.0 min.", "r²SCAN+rVV10 single point with band energies, 3 runs (cell with vacuum): from 46 s (56 atoms, 8 k-points, bands at 14 k-points) to 2.1 min (70 atoms, 8 k-points, bands at 14 k-points) on 16 vCPUs, summing to 4.2 min.", "r²SCAN+rVV10 single point with band energies, 2 runs (14 atoms, bands at 1 k-point): 8 s (18 k-points) and 9 s (24 k-points) on 4 vCPUs (Intel Xeon).", "HSE06 single point with band energies (14 atoms, 18 k-points, bands at 3 k-points): 8 s on 16 vCPUs (AMD EPYC).", "HSE06 single point, 3 runs (cell with vacuum): from 25 s (28 atoms, 4 k-points) to 2.0 min (56 atoms, 2 k-points) on 16 vCPUs, summing to 3.4 min.", "Together these used 6.6 vCPU-hours.", "These runs were for 3 cuts of its faces together."]}}